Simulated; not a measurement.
{"formula": "SrMgPt", "space_group": "P4/nmm", "property": "orbital make-up of the electronic states", "method": {"name": "r²SCAN, with Löwdin's projections of the states", "program": "our DFT code", "known_error": "In our tests on 61 crystals, our DFT code and VASP agreed within 0.05 eV on a centre and 1 point on a share nine times in ten, but another choice of orbitals often changes a share by 10 to 60% of itself, and typically moves a centre by 0.1 eV, or by 0.3 for an early metal's d and 0.7 for a metal's p."}, "notes": ["Our DFT code projects the states on free atoms' orbitals, made orthogonal by Löwdin's method, and our own script averages over energy, so counts and shares are approximate.", "A shell's centre is the mean energy of the middle 80% of its filled states, over all its element's atoms, and its marks are the means around their 10% and 90% points. Its count includes its share of the bonds, so a formally empty shell has one too.", "Energies are from the Fermi level, and states are counted down to −12 eV. A shell may have gaps between its marks, so its centre is a mean and needn't be a level. Weight in a distant band can pull a mark far out, and the centre too.", "Densities of states are of both spins, and are converged to about 5%, except beside narrow peaks and in dips. Those at the Fermi level are averaged over about 0.1 eV, so beside a steep edge they take in its tail.", "The empty d shell of Sr is projected on for the shares, and not for the counts.", "The d shell of Sr is wide enough to take in part of the neighbours' states, so its weight at the Fermi level can be too high.", "These states are calculated without spin–orbit coupling, which would split Pt 5d."], "caution": "Some of these results are doubtful; see the notes after them.", "structure": {"origin_choice": 2, "cell": {"a": 4.367, "c": 7.719}, "sites": [["Sr", "2c", 0.25, 0.25, 0.348], ["Mg", "2a", 0.75, 0.25, 0], ["Pt", "2c", 0.25, 0.25, 0.7884]], "relaxed_in": "r²SCAN", "starting_structure": "a calculated one from the Open Quantum Materials Database"}, "values": {"filled_shells": {"Pt 5d": {"electrons_per_atom": 9.6, "centre_eV": -3.06, "lower_mark_eV": -3.7, "upper_mark_eV": -2.6}}, "states_at_the_fermi_level_per_eV_per_atom": 0.31, "mean_states_per_eV_per_atom_in_ranges_from_the_fermi_level": {"−1.5 to 0 eV": 0.38, "−0.3 to 0 eV": 0.24, "0 to 0.3 eV": 0.44, "0 to 1.5 eV": 0.57}, "shares_at_the_fermi_level_percent": {"Sr 4d": 31, "Pt 5d": 11, "the rest": 58}, "states_at_the_fermi_level_per_eV_per_atom_of_its_element": {"Sr 4d": 0.29, "Pt 5d": 0.1}}, "ground_state": {"method": "r²SCAN", "program": "our DFT code", "energy_above_hull_meV_per_atom": 0, "magnetic_order": "none"}, "notes_on_the_results": {"notes": ["Within 1.5 eV of the Fermi level the density of states, per eV and atom and averaged over about 0.1 eV, is highest (0.67) at −1.05 eV. It stays above half of that from −1.48 to −0.83 eV. Within 1.5 eV of the Fermi level it is lowest (0.20) at −0.25 eV.", "The rest of the states lies in shells that aren't named, such as most elements' outer s, or in no orbital, as between the atoms. At the Fermi level it is so large that the named shells are a poor description. Most metals' empty p shells aren't projected on, so their neighbours' counts and shares take in part of that weight."]}, "run_times": {"this_property": ["Our DFT code, r²SCAN single point with density of states, 2 runs (6 atoms, 320 k-points, 2,025-point k-mesh for the density of states): 25 to 26 s each on 4 vCPUs (AMD EPYC).", "Of these, the runs added for the analysis of the shells (methods run: r²SCAN) used 1.7 vCPU-minutes.", "Of these, the runs added for the analysis of the Fermi level (methods run: r²SCAN) used 1.7 vCPU-minutes.", "A calculation may also rest on runs that weren't added for it."]}}